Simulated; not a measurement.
{"formula": "LaNiSi", "space_group": "I4_1md", "property": "surface energy and work function", "of": {"face": "(1 1 2)", "terminations": ["Ni, with La at 0.49 Å beneath it as cut", "Si, with La at 0.43 Å beneath it as cut"]}, "method": {"name": "r²SCAN on a slab", "program": "dft", "known_error": "In our r²SCAN tests, work functions were 0.2 eV too low on average and up to 0.7 (37 faces of 16 crystals), and five elements' mean surface energies within 21% of measurement; compounds' are untested."}, "notes": ["The slab has no spin, so any moment that Ni would take up at the face is left out.", "The surface stress is rough: in our test on one face of a metal, it went from 0.8 to 1.9 N/m with the mesh and the thickness.", "The cut breaks 13.4 La–Ni (3.06 to 3.22 Å), 13.4 La–Si (3.16 to 3.17 Å) and 4.5 Ni–Si (2.38 Å) bonds per nm², for the two new faces together.", "The slab's two sides differ, so its energy and stress are their means, and any pair of numbers is in the order of the terminations.", "The slab is bare and stoichiometric. A learned potential (PET-OMat) chose its cut and starting positions, from which r²SCAN relaxed it, with its middle held. A reconstruction may have been missed, and no other thickness was tried.", "The remaining notes are on the crystal's structure and ground state.", "A real form can lie above another if it is made at high pressure or temperature. DFT can also misrank two forms, as r²SCAN puts rutile above anatase, and hcp Co above bcc."], "caution": "The crystal's structure or ground state is in some doubt; see the notes after the results.", "values": {"mean_surface_energy_J_per_m2": 1.11, "work_function_eV": [3.22, 3.5], "mean_tensile_surface_stress_averaged_over_directions_N_per_m": 0.8, "outer_atoms_move_out_from_slab_middle_A": [{"Ni": -0.41}, {"Si": -0.21}]}, "structure": {"cell": {"a": 4.193, "c": 13.943}, "sites": [["La", "4a", 0, 0, 0], ["Ni", "4a", 0, 0, 0.4097], ["Si", "4a", 0, 0, 0.5793]], "relaxed_in": "r²SCAN", "starting_structure": "a calculated one from the Materials Project", "slab": {"atoms": 30, "thickness_A": 13.6, "surface_cell": {"a": 5.93, "b": 7.58, "gamma": 90.0}}}, "ground_state": {"method": "r²SCAN", "program": "dft", "energy_above_hull_meV_per_atom": 26, "magnetic_order": "none"}, "notes_on_the_results": {"notes": ["The remaining notes are on the crystal's structure and ground state.", "The crystal lies 26 meV per atom above another structure of this formula, one from Alexandria in space group P2_13."]}, "run_times": {"this_property": ["The learned potential PET-OMat, first guess at the structure, which DFT may not use (6 atoms): 8 s on 4 vCPUs (AMD EPYC).", "The learned potential PET-OMat, screening and relaxations of candidate slabs, 3 runs (at most 112 atoms): from 19 s (1 face) to 4.5 min (12 faces) on 16 vCPUs, summing to 5.6 min.", "r²SCAN relaxation in a fixed cell, 3 runs (cell with vacuum): from 16 s (12 atoms, 81 k-points, 4 steps) to 70 s (24 atoms, 45 k-points, 5 steps) on 16 vCPUs (AMD EPYC), summing to 2.4 min.", "r²SCAN single point, 3 runs (cell with vacuum): from 15 s (12 atoms, 169 k-points) to 79 s (24 atoms, 104 k-points) on 16 vCPUs (AMD EPYC), summing to 2.6 min.", "r²SCAN single point, 3 runs (6 atoms): from 77 s (1,690 k-points) to 2.6 min (1,920 k-points) on 4 vCPUs (AMD EPYC), summing to 6.3 min.", "Together these used 3.2 vCPU-hours.", "These runs were for 3 cuts of its faces together."]}}